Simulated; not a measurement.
{"fragment": "Al(C2H5)3", "formula": "AlC6H15", "covered_by": "Cl*, 12 in the cell, or 8.2 a nm²", "face": "θ-CuAl₂(001)", "about": "Part of a network of reactions for the thermal atomic layer deposition of CuAl2 on itself. The slab was cut from the crystal at rev-vdW-DF2's lattice (a = 6.044, c = 4.870 Å), and is 7.1 Å thick, with its lowest 55% of atoms held and Al outermost. In rev-vdW-DF2 it had the lowest surface energy of 29 endings of 9 low-index faces that aren't polar, each in its smallest cell, at chemical potentials midway between those of the film's equilibria with its two neighbouring solids. In rev-vdW-DF2's tests of this slab with Cl, CO and an adatom, a finer k-mesh than the energies' moved an energy of adsorption by up to 0.07 eV (5.8%), a wider cell (where the site was the same) by 0.02 eV (1.8%), and more held layers by 0.10 eV (8.0%), where the percentages are of those energies' mean size. The film is taken to be this form of the crystal, though it may grow in another, or be amorphous.", "method": "Plane-wave PAW DFT in our DFT code. rev-vdW-DF2 made the structures and vibrations, from starts that learned potentials proposed, and r²SCAN+rVV10, optB88-vdW and RPBE are single points on those structures. optB88-vdW is close kin to rev-vdW-DF2, so their agreement shows little. RPBE has no dispersion, so it binds large fragments too weakly, to the slab and to each other. A star marks what is adsorbed. Energies are electronic, with no zero-point energy unless they say so. PET-MAD ran with D3 dispersion. The slab is Al64Cu24, with its lowest 48 atoms held, in a cell of 1.46 nm² by 27.5 Å, with a dipole correction. Its k-mesh is 3×3 for structures and 3×3 for energies, which are extrapolated from a Gaussian smearing of 0.2 eV. Each energy had a search for lower electronic states. rev-vdW-DF2's also tested for a magnet, and the other methods have spin only where it found one. In a bond or a structure the slab's atoms are marked (s) and the layer's (l), and z is from the slab's highest atom under the layer alone. Atoms count as bonded within 1.22 times the sum of their covalent radii plus 0.1 Å, and hollows of different stacking aren't told apart. Wavenumbers are with the slab held still, so by the reduced mass the stretch of a bond to one of its atoms is too low, by up to about half where that atom is much the lighter. The layer is held still too, so the stretch of a heavy atom's bond to one of its light atoms can be several times too low. The layer's copies are spectators, and whatever the equation names is added to them. Every structure has that same count, which stay whole on the slab but are arranged anew, and its energy is taken against the layer alone, as its own search arranged it, which needn't be the lowest way. What is added can squeeze the spectators into the rest of a small cell, which can cost more than on a wide face at this coverage. Only a metal atom that is added, bare or in a complex, may bond to spectators, and not if one of its ligands is their like. Any other bond to one counts as another species, and so as another step. Whether such a layer would form, or last at a process's temperature, isn't tested here.", "the_layer_alone_in_rev-vdW-DF2": {"copies_by_their_bonds": {"Cl to 2 Al": 8, "Cl to 1 Al": 4}, "it_rebuilds_the_face": "It moves atoms of the slab by up to about 0.8 Å."}, "known_errors": ["Against 9 binding energies of H, O and small molecules on Ru, Rh and Ir, derived from measurements, the mean absolute error was 0.33 eV (29% of the mean size) in rev-vdW-DF2, 0.49 (43%) in r²SCAN+rVV10, 0.33 (29%) in optB88-vdW and 0.29 (25%) in RPBE. In rev-vdW-DF2, all of them were too strong. RPBE's error is mostly that of NH₃ and two alkanes, which it binds too weakly or not at all. In rev-vdW-DF2, 7 differences between them of over 0.2 eV (0.61 on average) were 25% off, and 100% had the right sign. So rev-vdW-DF2 missed our pass mark (0.2 eV and 25%, with differences under 50% off and 85% right in sign). Trends between faces are barely tested. No measured case had a halogen, a precursor or a large ligand, or was on Mo or a compound.", "In all 26 whole reactions that were checked against tabulated enthalpies (of metal halides, carbonyls and RuO₄), all four methods put the way from the gaseous precursor to the film too far uphill, by a mean 1.6 to 1.9 eV a molecule (47% to 57% of the mean size). Their spread doesn't show this error, and how it's shared among the steps is unknown.", "That check is of clean faces. Among spectators only two values were checked, water's binding among O on Ru and CO's barrier to burning among O on Rh (with 0.44 of a layer, against the measured 0.5), and the mean absolute error was 0.18 eV (20% of the mean size) in rev-vdW-DF2, 0.33 (37%) in r²SCAN+rVV10, 0.18 (21%) in optB88-vdW and 0.27 (30%) in RPBE. These are too few for a pass.", "A lower arrangement may exist. A fragment that is no step's reactant has seldom had such a start.", "Of 161 random states and tops on covered faces, a search twice as long from another seed found one lower by over 0.1 eV for 29 (18%), by 1.12 eV at most, and only a higher one for 25. It found one for 1 of the 2 that had none.", "In 14 random cases with no spin in the narrower cells, VASP's r²SCAN+rVV10 gave the saddles' heights over their two ends within 0.008 eV of this program's on average (1.0% of their mean size), and 0.04 eV at worst."], "search": "The learned potential PET-MAD relaxed 56 starts, and then 96 changes to the lowest. The starts brought the free molecule down onto the layer or into a hole in it, or took its poses from the clean face, so a lower form may lie behind a barrier. Some were set aside, as it broke up (2 starts); one of the slab's atoms left its site (1 start). Another learned potential relaxed the lowest again. DFT relaxed 5 of the proposed structures.", "reaction": "Al(C2H5)3(g) → Al(C2H5)3*", "its_energy_eV": {"covered": {"rev-vdW-DF2": -0.65, "r²SCAN+rVV10": -0.68, "signs": "differ, but only by RPBE's"}, "clean": {"rev-vdW-DF2": -1.23, "r²SCAN+rVV10": -1.34, "optB88-vdW": -1.29, "RPBE": -0.02}}, "rise_from_the_clean_face_eV": {"rev-vdW-DF2": 0.57, "r²SCAN+rVV10": 0.66, "signs": "agree"}, "entrance": {"about": "A rough estimate of what it costs to get through the layer. PET-MAD pressed the molecule through the layer onto the slab and lifted it off in several ways, and DFT relaxed only the highest point of the lowest one or two, with the height of its centre held and springs that keep its bonds from stretching far, which can raise it. A point whose layer then moved by over 0.8 Å is passed over, so the easiest way in may be lower. It lay 3.4 Å from the slab. That is no saddle, it includes any rearranging of the layer, and the factor has no entropy. The layer moved by up to 0.7 Å in that relaxation, so a point further in may lie higher.", "above_the_free_molecule_eV": {"r²SCAN+rVV10": 0.22, "optB88-vdW": 0.0, "RPBE": 1.2, "signs": "too near zero to tell"}, "°C": [200, 300, 400], "log10_Boltzmann_factor": {"rev-vdW-DF2": [-2.2, -1.8, -1.5], "r²SCAN+rVV10": [-2.3, -1.9, -1.7], "optB88-vdW": [0.0, 0.0, 0.0], "RPBE": [-12.8, -10.6, -9.0], "range": [12.8, 10.6, 9.0], "range_without_RPBE": [2.3, 1.9, 1.7]}}, "in_rev-vdW-DF2": {"bonded": "it lies clear of the slab; Al to a spectator's Cl", "bonded_on_the_clean_face": "Al to 2 Al; C to 1 Al", "bonds_to_the_slab_Å": "none, and the nearest contact is 4.00 Å", "own_bonds_Å": {"Al1–C2": 1.99, "C2–C5": 1.54, "Al1–C9": 1.99, "C9–C12": 1.53, "Al1–C16": 1.99, "C16–C19": 1.54}, "bader_charge_e": 0.07, "bader_charges_e": {"Al1": 2.24, "C2": -0.64, "C5": 0.04, "C9": -0.64, "C12": 0.04, "C16": -0.65, "C19": 0.04}, "work_function_eV": {"the_layer_alone": 5.41, "with_it": 5.45}, "wavenumbers_cm-1": "34 44 47 70 75 83 88 98 111 121 127 142 194 220 236 247 262 313 468 530 538 583 595 608 884 887 904 908 928 934 966 983 994 1114 1117 1137 1209 1213 1216 1359 1362 1365 1386 1390 1392 1439 1442 1447 1454 1455 1456 2885 2893 2894 2909 2916 2919 2922 2923 2926 2955 2966 2970 2982 2989 2998", "to_the_nearest_spectators_Å": ["Al1–Cl(l) 2.65", "H20–Cl(l) 2.97", "H7–Cl(l) 3.04"], "structure_Å": "Al1 0.00 0.00 4.56; C2 -1.94 0.40 4.37; H3 -2.36 -0.17 3.52; H4 -2.45 -0.01 5.26; C5 -2.28 1.89 4.22; H6 -3.36 2.08 4.13; H7 -1.80 2.34 3.33; H8 -1.92 2.47 5.09; C9 1.11 1.47 5.32; H10 0.85 1.52 6.40; H11 0.73 2.41 4.89; C12 2.64 1.40 5.18; H13 2.95 1.34 4.12; H14 3.14 2.29 5.60; H15 3.06 0.52 5.68; C16 0.57 -1.91 4.60; H17 -0.16 -2.44 5.25; H18 0.40 -2.33 3.60; C19 2.00 -2.21 5.07; H20 2.75 -1.70 4.44; H21 2.17 -1.87 6.10; H22 2.23 -3.29 5.04; Cl(l) 0.78 0.66 2.12; Cl(l) 2.88 -2.62 1.62; Cl(l) -1.00 4.36 1.22"}, "notes": ["Al(C2H5)3* is bound differently on the clean face (Al to 2 Al; C to 1 Al), so the two faces' values are of unlike states."], "notes_on_the_results": {"doubts": ["Al(C2H5)3*, with the layer, moves an atom of the slab by about 0.87 Å, so it doesn't simply lie on the face as that was cut."]}, "run_times": ["a search for a fragment's layers with the learned potential PET-MAD (108 atoms): 1,717 s on 16 vCPUs (AMD EPYC).", "anneals by molecular dynamics, and relaxations with a learned potential, and not DFT (100 atoms): 121 s on one shared H100.", "relaxations with a learned potential, and not DFT, 2 runs (100 to 122 atoms): 1 to 3 s each on one shared H100.", "rev-vdW-DF2 relaxation of a slab in our DFT code, 9 runs (100 to 122 atoms): 139 to 1,869 s each on 16 vCPUs (AMD EPYC, Intel Xeon).", "rev-vdW-DF2 single point on a slab in our DFT code, with a search for lower electronic states, 5 runs (100 to 122 atoms): 59 to 346 s each on 16 vCPUs (AMD EPYC, Intel Xeon).", "a search for a fragment's poses with the learned potential PET-MAD (110 atoms): 2,764 s on 16 vCPUs (AMD EPYC).", "a search for a fragment's poses among spectators with the learned potential PET-MAD (122 atoms): 2,112 s on 16 vCPUs (Intel Xeon).", "r²SCAN+rVV10 single point on a slab in our DFT code, with a search for lower electronic states, 3 runs (100 to 122 atoms): 161 to 305 s each on 16 vCPUs (AMD EPYC, Intel Xeon).", "optB88-vdW single point on a slab in our DFT code, with a search for lower electronic states, 3 runs (100 to 122 atoms): 51 to 134 s each on 16 vCPUs (AMD EPYC, Intel Xeon).", "RPBE single point on a slab in our DFT code, with a search for lower electronic states, 3 runs (100 to 122 atoms): 47 to 93 s each on 16 vCPUs (AMD EPYC).", "rev-vdW-DF2 force constants of an adsorbate by finite differences in our DFT code, 4 runs (122 atoms): 1,163 to 2,748 s each on 16 vCPUs (AMD EPYC, Intel Xeon).", "rev-vdW-DF2 relaxation with a molecule's height held in our DFT code, with the learned potential PET-MAD choosing the steps, 2 runs (122 atoms): 510 to 559 s each on 16 vCPUs (AMD EPYC, Intel Xeon)."]}